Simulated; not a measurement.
{"formula": "La8As3SeS4", "space_group": "R-3m", "property": "electron–phonon coupling and superconductivity", "method": {"name": "Harmonic phonons and their coupling to the electrons by linear response in r²SCAN, without spin–orbit coupling, and then the isotropic Eliashberg equations, with an assumed μ* of 0.13, the conventional value (arXiv:cond-mat/9604124), which we take at the phonons' root mean square energy", "program": "dft", "known_error": "In our tests on 39 superconductors it gave 0.3 to 5.5 times the measured transition temperature, and typically 1.3 times, on 20 its λ was typically 1.5 times the value inferred from experiment, and a few metals that hardly superconduct, or don't, got transitions of up to 12 K."}, "notes": ["The mesh of phonons stands for a supercell 12 Å wide. The electrons' smearing of 0.4 eV, with which the phonons were calculated, can hide a weak charge-density wave. For the sums over the Fermi surface, the phonons and their coupling were interpolated onto a much denser mesh.", "A transition temperature of zero means that none was found down to 0.1 K."], "caution": "Some of these results are doubtful; see the notes after them.", "structure": {"cell": {"a": 8.524, "c": 20.716}, "sites": [["La", "6c", 0, 0, 0.2512], ["La", "18h", 0.1645, 0.8355, 0.0812], ["As", "9d", 0.5, 0, 0.5], ["Se", "3b", 0, 0, 0.5], ["S", "3a", 0, 0, 0], ["S", "9e", 0.5, 0, 0]], "relaxed_in": "r²SCAN+rVV10", "starting_structure": "a calculated one from the Alexandria database"}, "values": {"electron_phonon_coupling_lambda": 0.3, "lambda_by_the_element_that_moves": {"La": 0.2, "As": 0.04, "Se": 0.01, "S": 0.05}, "three_lowest_branches_share_of_lambda_percent": 3, "most_strongly_coupled_share_of_the_zone_that_gives_half_of_lambda_percent": 46, "superconducting_temperature_K": 0.0, "superconducting_temperature_at_other_mu_star_K": {"0.10": 0, "0.16": 0}, "superconducting_temperature_anisotropic_K": 0.0, "sommerfeld_coefficient_with_phonon_enhancement_mJ_per_K2_per_mol_of_formula_units": 21, "states_of_both_spins_at_fermi_level_per_eV_per_atom": 0.44, "plasma_energy_eV": 3.8, "root_mean_square_fermi_speed_1e6_m_per_s": 0.59, "coupling_weighted_logarithmic_mean_phonon_energy_meV": 15, "coupling_weighted_root_mean_square_phonon_energy_meV": 18, "lambda_times_mean_square_phonon_energy_meV2": 93, "phonon_energy_below_which_half_of_lambda_lies_meV": 14, "highest_phonon_energy_meV": 30}, "ground_state": {"method": "r²SCAN+rVV10", "program": "dft", "energy_above_hull_meV_per_atom": 4, "magnetic_order": "none"}, "notes_on_the_results": {"notes": ["The values aren't for the structure given, but for the one to which it relaxes again in r²SCAN without dispersion forces, where its volume is 1.2% larger.", "With an eighth of the points on the mesh for the Fermi surface, λ comes out 2% lower. The full mesh's density of states is within 3% of the converged one. The phonons' own mesh wasn't refined. At q = (0, 0, 1.5) and q = (0.5, 0, 0.5) in the reciprocal axes of the cell that is given, where a distortion would double the primitive cell, the phonons are merely interpolated, so an instability there could be missed."]}, "run_times": {"this_property": ["r²SCAN single point (16 atoms, 3×3×3 k-mesh): 11 s on 4 vCPUs (Intel Xeon).", "r²SCAN single point (16 atoms, 6×6×6 k-mesh): 20 s on 16 vCPUs (Intel Xeon).", "r²SCAN relaxation (16 atoms, 108 k-points, 4 steps): 15 s on 16 vCPUs (Intel Xeon).", "r²SCAN DFPT electron–phonon coupling with its ground state, Boltzmann resistivity and Eliashberg equations (16 atoms, 108 k-points, 4-point q-mesh, 2,048-point fine k- and q-mesh): 2.1 h on 60 vCPUs (Intel Xeon).", "Together these used 129 vCPU-hours."]}}